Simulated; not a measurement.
{"formula": "ZrTa5C5", "space_group": "C2/m", "property": "optical response and colour of a metal", "method": {"name": "r²SCAN", "program": "dft", "known_error": "In our tests on 21 metals, its reflectance near 633 nm missed the measured one by 4 percentage points in the median, but by 19 to 28 in copper, TiN and AuAl₂, and in an earlier test by 38 in VN."}, "notes": ["The spectrum is that of independent particles, without local fields or spin–orbit coupling. The free electrons' damping isn't calculated, but taken as 0.1 eV. The transitions between bands are smeared by 0.1 eV, and their lifetimes, which would smooth peaks and dips, are left out.", "A reflectance is a flat surface's at normal incidence, and the colour is that of its mirror reflection in daylight. They and ε are means over polarisations. The film is free-standing and has that mean ε, and the sunlight is AM1.5G. The sphere is far smaller than the wavelength, and a value for a range is a mean over photon energy.", "The lowest plasmon is taken as the first energy at which ε₁ rises through zero with an ε₂ under 2, or under 5 if that zero is sharp. The strongest peak of energy loss can lie far higher. Over 8 eV ε₁ often grazes zero, so the plasmon can be many eV wide, and another zero could have counted. Its energy hasn't been tested against measurement."], "values": {"unscreened_plasma_energy_of_free_electrons_eV": 3.91, "least_unscreened_plasma_energy_over_polarisations_eV": 3.48, "polarisation_of_plasmon_and_onset": "in the direction in which the crystal conducts best", "lowest_plasmon_eV": 23.07, "interband_onset_eV": null, "reflectance_percent": {"450 nm": 48, "550 nm": 50, "633 nm": 49, "650 nm": 49}, "permittivity_at_633_nm": {"ε1": 5.3, "ε2": 19}, "interband_ε2": {"0.5 eV": 56, "0.75 eV": 39, "1 eV": 31, "1.25 eV": 26, "1.5 eV": 22, "2 eV": 19, "3 eV": 13, "5 eV": 11}, "colour_CIELAB": {"L*": 76, "a*": -2, "b*": 3, "C*": 3}, "sunlight_absorbed_by_an_opaque_piece_percent": 45, "daylight_through_a_10_nm_film_percent": 24, "width_of_hyperbolic_range_eV": 0.0, "absorption_of_a_small_sphere_in_water_um2_per_um3": {"400 to 700 nm": 14, "700 to 1350 nm": 5.8}, "mean_interband_ε2_from_800_to_2500_nm": 33}, "structure": {"cell": {"a": 9.978, "b": 4.518, "c": 6.299, "beta": 108.54}, "sites": [["Zr", "2a", 0, 0, 0], ["Ta", "2c", 0, 0, 0.5], ["Ta", "4i", 0.3289, 0, 0.6679], ["Ta", "4i", 0.3299, 0, 0.1628], ["C", "2b", 0, 0.5, 0], ["C", "4i", 0.169, 0, 0.3401], ["C", "4i", 0.172, 0, 0.8316]], "relaxed_in": "r²SCAN", "starting_structure": "a calculated one from the Alexandria database"}, "ground_state": {"method": "r²SCAN", "program": "dft", "energy_above_hull_meV_per_atom": 41, "magnetic_order": "none"}, "notes_on_the_results": {"notes": ["The free electrons' plasma energy is 3.91 eV (4.2 nearly perpendicular to the ab plane, 4.0 along b and 3.5 at 9° from a). The plasmon is given for light polarised in the direction in which the crystal conducts best. That polarisation's ε₁ first rises through zero at 1.67 eV, but with an ε₂ of 18 that is too damped to count as a plasmon. The lowest zero that is sharp, or has little loss, is the plasmon at 23.07 eV.", "For light polarised in the direction in which the crystal conducts best, the ε₂ of the transitions between bands is already over 1 at 0.3 eV, the lowest energy that is looked at, so no onset is given. A clear window, in which it stays under 1 just above the plasmon, is looked for only where the plasmon lies under 5 eV.", "At 633 nm, by axis, ε is −0.15 + 19i at 46° from a, 7.7 + 18i at 27° from c and 8.4 + 18i along b. Depending on the polarisation, the reflectance runs from 47 to 53%, a contrast of 6 points.", "The absorption of a small sphere of it in water has no strong, clear peak between 0.5 and 5 eV, but rises to 41 μm² per μm³ by 5 eV. The sphere's plasmon needs ε₁ near −3.5 and a small ε₂.", "From 1.05 eV to 2.02 eV, ε₁ is negative for one polarisation and positive for another, and that is the widest of several such stretches. But to count as hyperbolic it has to be larger in size than ε₂ in both, and no such range is 0.05 eV wide. Within that stretch it comes nearest at 1.56 eV, where ε is −8.5 + 24i at 47° from a and 6.5 + 17i along b."]}, "run_times": {"this_property": ["r²SCAN single point with independent-particle optics (11 atoms, 480 k-points, 74 empty bands): 12 min on 16 vCPUs (AMD EPYC)."]}}